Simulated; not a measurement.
{"formula": "Cu2MgSnSe4", "space_group": "I-4", "property": "refractive index and optical absorption", "method": {"name": "r²SCAN by independent particles, moved to HSE06's gap, without excitons, local fields, phonons or spin–orbit coupling", "program": "dft", "known_error": "In our tests on 54 crystals with direct gaps over 1.2 eV, it missed the refractive index measured below the gap by 3% on average, while Abbe numbers were about a quarter too high, and absorption near the edge was often only half the measured."}, "notes": ["The onsets share the error of HSE06's gap. In our tests on 80 compounds of Cu or Ag, HSE06 missed the measured gap by 0.35 eV on average, and was usually too narrow.", "The remaining notes are on the crystal's structure and ground state.", "The ground state's two gaps alone don't show whether spin–orbit coupling has inverted the bands.", "r²SCAN puts Cu's and Ag's filled d levels too high, so such a compound's gap is typically 0.6 to 1.1 eV too narrow, and can close."], "caution": "Some of these results are doubtful; see the notes after them.", "structure": {"cell": {"a": 5.755, "c": 11.592}, "sites": [["Cu", "2a", 0, 0, 0], ["Cu", "2c", 0, 0.5, 0.25], ["Mg", "2b", 0, 0, 0.5], ["Sn", "2d", 0, 0.5, 0.75], ["Se", "8g", 0.2267, 0.25, 0.1239]], "relaxed_in": "r²SCAN", "starting_structure": "a calculated one from the Open Quantum Materials Database"}, "values": {"refractive_index_at_long_wavelengths": 3.0, "electronic_permittivity": 8.99, "refractive_index_at_589_nm": 3.21, "refractive_index_at_589_nm_by_polarisation": {"across c": 3.18, "along c": 3.29}, "birefringence_at_long_wavelengths": 0.042, "birefringence_at_589_nm": 0.115, "abbe_number": null, "onset_of_direct_absorption_at_1_per_μm_eV": 1.0, "onset_above_band_gap_eV": 0.03, "onset_of_direct_absorption_at_10_per_μm_eV": 1.75, "direct_absorption_at_589_nm_per_μm": 35, "efficiency_of_an_ideal_solar_cell_0.5_μm_thick_by_direct_absorption_percent": 30.2}, "ground_state": {"method": "r²SCAN", "program": "dft", "energy_above_hull_meV_per_atom": 21, "magnetic_order": "none"}, "notes_on_the_results": {"notes": ["Every transition is moved up by 0.70 eV, which makes the least direct gap 0.97 eV, as in HSE06. That is also its band gap.", "The transition across r²SCAN's least direct gap, at Γ, is allowed: its Kane energy 2|p|²/m is 1.28 eV, as a mean over polarisations (0.00 across c and 3.8 along c). Another strong transition lies only 0.03 eV higher, and isn't counted.", "The polarisations' onsets lie close together: their spread, from where one reaches 1 per μm to where all do, is 0.03 eV.", "Up to 8 eV, the mean ε₂, smoothed, has peaks of 9.5 at 2.1 eV, 7.7 at 5.2 eV and 11 at 7.1 eV.", "Light of 589 nm lies above the direct gap, so the index there is the real part of a complex one, which we haven't tested and which can change fast with the wavelength. The mean index doesn't rise from 656 nm to 486, where it is 3.59 and 2.43, so it has no Abbe number.", "Sunlight (AM1.5G) offers 49.9 mA/cm² above the band gap of 0.97 eV, of which a film 500 nm thick on a mirror, with no reflection at its front, absorbs 48.2. With only the radiative loss of a perfect absorber with that gap, a film's efficiency would be 30.2%. That is as uncertain as the absorption near the edge.", "The shift exceeds the gap that it corrects, so the strength of the absorption near the edge is uncertain.", "Spin–orbit coupling, which is left out, narrows the least direct gap by 0.08 eV, and may move the onsets by as much."]}, "run_times": {"this_property": ["HSE06 single point with band energies, 2 runs (8 atoms, 75 k-points): 44 s (bands at 1 k-point) and 69 s (bands at 3 k-points) on 16 vCPUs (AMD EPYC).", "HSE06 single point (8 atoms, 75 k-points): 38 s on 16 vCPUs (AMD EPYC).", "r²SCAN single point with independent-particle optics, 2 runs (8 atoms, 200 k-points): 34 s (1 k-point for the optics, 11 empty bands) and 5.3 min (36 empty bands) on 4 vCPUs (AMD EPYC).", "Together these used 64 vCPU-minutes."]}}